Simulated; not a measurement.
{"formula": "Sc5IrPt2", "space_group": "Pbam", "property": "relaxed structure and formation energy", "method": {"name": "r²SCAN", "program": "our DFT code", "known_error": "On alloys and other crystals with few anions or none in our tests, it missed measured formation enthalpies by 0.05 eV per atom and volumes by 1.5% on average. Its competing phases and elements may have used any of our builds. Put on one zero, their energies agreed within 0.13 meV per atom in nine of ten, but about one magnetic run in fifty ended in another state."}, "notes": ["A learned potential took the relaxation's first steps, and DFT finished it. No distortion of lower symmetry was looked for, except any that an order of spins or orbitals brings, so the crystal may be unstable against one.", "The values with spin–orbit coupling rest on a further run, with no atom moved. All the others leave it out. In our tests on six compounds, our DFT code and VASP differed by 0.01 eV per atom on average in the coupling's effect on the formation energy.", "The hull is built from a list of measured and predicted phases of these elements, in the same method. Most of those were relaxed by a learned potential and then loosely by DFT, which in a few left the potential's cell as it was.", "In our tests the cohesive energies of 22 transition metals missed by 0.4 eV per atom on average, and a compound carries its elements' errors in proportion.", "The states at the Fermi level are averaged over about 0.1 eV.", "A label such as Sc1 counts that element's sites, in the structure's order.", "The formation energy is relative to hcp Sc (ferromagnetic in r²SCAN, unlike the real metal; the moments lower that metal by about 40 meV per Sc atom), fcc Ir and fcc Pt.", "Our list of phases has no other structure of this formula, so none was compared."], "structure": {"cell": {"a": 6.241, "b": 11.012, "c": 4.508}, "sites": [["Sc", "2a", 0, 0, 0], ["Sc", "4g", 0.1516, 0.2832, 0], ["Sc", "4h", 0.1741, 0.5999, 0.5], ["Ir", "2c", 0, 0.5, 0], ["Pt", "4h", 0.0842, 0.8485, 0.5]], "relaxed_in": "r²SCAN", "before_relaxation": {"source": "a calculated one from the Alexandria database", "space_group": "Pbam", "cell": {"a": 6.178, "b": 11.095, "c": 4.545}, "sites": [["Sc", "2a", 0, 0, 0], ["Sc", "4g", 0.1503, 0.2811, 0], ["Sc", "4h", 0.1716, 0.6015, 0.5], ["Ir", "2c", 0, 0.5, 0], ["Pt", "4h", 0.0925, 0.8517, 0.5]]}}, "values": {"formation_energy_eV_per_atom": -1.023, "energy_above_hull_meV_per_atom": 43, "cohesive_energy_eV_per_atom": 5.85, "band_gap_eV": 0.0, "states_at_fermi_level_per_eV_per_atom": 0.65, "unenhanced_sommerfeld_coefficient_mJ_per_K2_per_mol_of_atoms": 1.54, "density_g_per_cm3": 8.65, "volume_Å3_per_atom": 19.37, "magnetic_order": "none", "formation_energy_with_spin_orbit_eV_per_atom": -1.012, "band_gap_with_spin_orbit_eV": 0.0, "states_at_fermi_level_with_spin_orbit_per_eV_per_atom": 0.63, "dimensions_of_bonding": 3, "is_polar": false, "nearest_neighbours_Å": {"Sc–Ir": 2.57, "Sc–Pt": 2.62}, "neighbours": {"Sc1": "4 Pt at 2.85 Å, 2 Ir at 3.12 Å and 8 Sc (6 at 3.23 and 2 at 3.26 Å)", "Sc2": "1 Ir at 2.57 Å, 4 Pt (2 at 2.88 and 2 at 3.06 Å) and 8 Sc at 3.20 to 3.30 Å", "Sc3": "3 Pt (1 at 2.62, 1 at 2.79 and 1 at 3.15 Å), 2 Ir at 2.73 Å and 7 Sc at 3.09 to 3.30 Å", "Ir": "8 Sc (2 at 2.57, 4 at 2.73 and 2 at 3.12 Å) [cube]", "Pt": "9 Sc at 2.62 to 3.15 Å"}, "shortest_distances_of_other_pairs_Å": {"Pt–Pt": 3.5, "Ir–Pt": 3.82}, "lowest_mixture_of_other_formulas": [{"formula": "Sc2Pt", "space_group": "Pnma", "share_of_atoms": 0.75, "formation_energy_eV_per_atom": -1.047, "structure_is_from": "the Materials Project"}, {"formula": "ScIr", "space_group": "Pm-3m", "share_of_atoms": 0.25, "formation_energy_eV_per_atom": -1.122, "structure_is_from": "the Materials Project"}], "energy_above_that_mixture_meV_per_atom": 43}, "notes_on_the_results": {"notes": ["No lower state came from starting with parallel or opposed spins."]}, "run_times": {"relaxation_and_ground_state": ["The learned potential PET-MAD, first guess at the structure, which DFT may not use (16 atoms): 12 s on 4 vCPUs (AMD EPYC).", "Our DFT code, r²SCAN single point, 2 runs (16 atoms): 16 s (96 k-points, light settings) and 21 s (36 k-points, spin-polarised) on 4 vCPUs (AMD EPYC).", "Our DFT code, r²SCAN single point, 9 runs: from 11 s (16 atoms, 96 k-points, spin-polarised, light settings) to 26 s (32 atoms, 48 k-points, spin-polarised, light settings) on 16 vCPUs (AMD EPYC), summing to 2.4 min.", "Our DFT code, r²SCAN relaxation (16 atoms, 126 k-points, 7 steps): 22 s on 16 vCPUs (AMD EPYC).", "Our DFT code, r²SCAN single point with band energies (16 atoms, 140 k-points, bands at 165 k-points): 21 s on 16 vCPUs (AMD EPYC).", "Our DFT code, r²SCAN single point with density of states (16 atoms, 64 k-points, 512-point k-mesh for the density of states): 12 s on 16 vCPUs (AMD EPYC).", "Our DFT code, r²SCAN+SOC single point with density of states (16 atoms, 64 k-points, 512-point k-mesh for the density of states): 65 s on 16 vCPUs (AMD EPYC).", "Together these used 73 vCPU-minutes."]}}